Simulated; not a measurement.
{"title": "Cl moving from its neighbour to (*Ge)₂(*GeCl)GeCl, on bare Ge(100), with buckled dimers (p(2×2)) (after 1 Cl₂)", "sort": "transfer of an end group", "process": "chemical etching, by neutral molecules or atoms in a vacuum, with no ions, light or solvent", "equation": "(*Ge)₂(*GeCl)GeCl → (*Ge)₂GeCl₂ + *Ge", "notation": "A star marks an atom that is bound to the rest of the solid, a dot a dangling bond, and (g) one molecule or atom in the gas.", "surface": "bare Ge(100), with buckled dimers (p(2×2)). The surface had already been through *Ge + *Ge + Cl₂(g) → *Ge–Cl + *Ge–Cl. Each earlier step gave the lowest such product that a search found, whatever its barrier.", "series": [{"series": "A surface atom takes a neighbour's end group (the earlier steps: 1 × Cl₂; the group that moves: Cl)", "what_changes": "the surface and its site", "here": "bare Ge(100), with buckled dimers (p(2×2)); Ge"}, {"series": "A surface atom takes a neighbour's end group (the surface: bare Ge(100), with buckled dimers (p(2×2)); the earlier steps: 1 × X₂; the group that moves: X; the atom: Ge)", "what_changes": "the halogen X", "here": "Cl"}], "method": {"slab": "The slab was cut from the bulk crystal, with 7 atomic layers and an H-capped back. The lowest 2 layers and their H are held. For this record DFT relaxed all but the 32 held atoms of the slab's 74 (Ge₅₆H₁₆Cl₂), in a periodic cell of 11.31 by 11.31 Å at 90° (1.28 nm²) that is 25 Å high.", "dft": "Plane-wave PAW DFT, with a cutoff of 510 eV (around which the plane waves fade out), a 2×2 mesh of k-points shifted from Γ by 0.5 and 0.5 of a step, Gaussian smearing of 0.01 eV and a dipole correction. Structures were converged on r²SCAN+rVV10's own forces, to 0.03 eV/Å unless a doubt says otherwise, by our optimiser, in which a learned potential only chooses the next point. Each energy is then a single point with a search for lower electronic states, magnetic ones included. The values in HSE06-D3(BJ), rev-vdW-DF2 and RPBE are such single points on r²SCAN+rVV10's structures, and not those methods' own minima or saddles. RPBE has no dispersion term, so can put a state that dispersion binds, as it does a large adsorbed molecule, far too high.", "search": "Paths were searched with the potential PET-MAD (PET-MAD-S 1.6, learned from r²SCAN without spin), with D3(BJ) added. From 2 choices of reacting atoms it relaxed 123 poses with the bonds half made, tried to climb from 5 of them to saddles, and drove the bonds from 10 other starts, and found 9 paths, repeats included. The choices were of these sorts: from the bonded neighbour; from the neighbour, from which it parts. 2 of the lowest paths were then tried in DFT. The record gives the lowest, preferring those without side reactions. Each saddle has a negative curvature in DFT, and was followed down on both sides. A lower path, or another reaction altogether, may exist. Beside those counts, a second search from 22 new starts, with another learned potential, offered DFT one further path. The path that is given came from it. The lowest product was also sought by a second search, from new starts.", "zero_point_terms": "They are harmonic, from the vibrations of 9 atoms at and around the reacting bonds, with all the others held.", "warnings": "The optimiser's points go through the program's interface for dynamics, which can warn of a trajectory's energy whenever the search jumps to an unrelated structure. A real change of electronic state at a given structure shows against its single point, and is then listed as a doubt."}, "known_errors": ["Against seven measured activation energies of eliminations from silanes, halodisilanes and germanes in the gas, r²SCAN+rVV10 with zero-point terms was off by 0.18 eV on average (8%), and missed our mark on the changes between like reactions (0.28 eV off, or about 100% of their mean size). On those molecules ωB97M-V (7%) and CCSD(T) (5%) met our marks. Taking SiF₂, SiCl₂, GeCl₂ or GeBr₂ out of a whole dimer on a perfect (100) terrace needed about twice the energy that their measured desorption temperatures imply (2.1 eV or 93% more, for an assumed prefactor of 10¹⁴ per second), which missed our mark, so a real face probably loses them by another route.", "In a random 44 steps with a whole barrier, a harder search from another seed moved that by a mean 0.04 eV (3%), and lowered no highest saddle by over 0.05 eV, but in two it found only a barrier 0.3 or 0.5 eV (5 or 48%) higher. Of eight with a partial or stray path, it lowered one by 1.05 eV (75% of those barriers' mean). Of 11 with no barrier, it gave a saddle in one. ", "Energies are electronic ones, extrapolated to no smearing, with no zero-point, thermal or entropy terms and no spin–orbit coupling. They hold for this slab and coverage, and the slab's size wasn't varied for this case.", "A surface that earlier steps prepared may not be in its lowest form. "], "doubts": ["The p(2×2) buckling stands in for the real face's closely related c(4×2).", "Some of these results are doubtful; see the notes after them."], "reacting_bonds": {"mechanism_searched": "The reacting Ge atom takes Cl from the Ge atom to which it's bonded. The bond between the two is free to part or stay.", "site_and_mechanism": "from the bonded neighbour", "bonds_to_form": ["Ge50–Cl74"], "bonds_to_break": ["Ge53–Cl74"], "bonds_free_to_break_or_stay": ["Ge50–Ge53"]}, "outcome": "One saddle was found on the path. The reacting atom loses a halogen on the way, so the path doesn't end in the named product.", "values": [{"quantity": "barrier, on a path to another product", "definition": "The energy of the saddle less that of the surface before the step.", "eV": {"r²SCAN+rVV10": 1.45, "HSE06-D3(BJ)": 1.5, "rev-vdW-DF2": 1.24, "RPBE": 1.47}, "agreement": "The slab's 3 methods with dispersion span 0.26 eV, or 18% of r²SCAN+rVV10's value.", "zero_point_term_to_add_eV": {"r²SCAN+rVV10": -0.02}}, {"quantity": "reverse barrier, with further reactions", "definition": "The energy of the saddle less that of the path's end. It isn't that of the equation as written, since other bonds have changed too (in the path's end, Ge50–Cl73 parted).", "eV": {"r²SCAN+rVV10": 1.17, "HSE06-D3(BJ)": 1.19, "rev-vdW-DF2": 0.99, "RPBE": 1.2}, "agreement": "The slab's 3 methods with dispersion span 0.20 eV, or 17% of r²SCAN+rVV10's value.", "zero_point_term_to_add_eV": {"r²SCAN+rVV10": -0.02}}, {"quantity": "reaction energy, with further reactions", "definition": "The energy of the path's end less that of the surface before the step. It's negative where the step releases energy. The product is the minimum in which this path ends, and may not be the lowest. It isn't that of the equation as written, since other bonds have changed too (in the path's end, Ge50–Cl73 parted).", "eV": {"r²SCAN+rVV10": 0.28, "HSE06-D3(BJ)": 0.31, "rev-vdW-DF2": 0.24, "RPBE": 0.27}, "agreement": "The slab's 3 methods with dispersion agree on the sign, and span 0.07 eV, or 25% of r²SCAN+rVV10's value. RPBE, without dispersion, has the same sign as r²SCAN+rVV10.", "zero_point_term_to_add_eV": {"r²SCAN+rVV10": -0.01}}], "states": {"about": "All of these are r²SCAN+rVV10's, unless a key names another method. An atom's number is its place in the cell, and a bonded neighbour is any atom within about 1.3 times the sum of the covalent radii, which at a saddle can be a mere contact. Energies count from the surface before the step, with any arriving gas far away. An imaginary wavenumber is from DFT's curvature along a direction that the optimiser's model gave, so its size is a lower limit. Bader's charges are left out where their basins were doubtful, and on a slab with covalent bonds between like atoms, where their signs can mislead. Löwdin's are on another scale, and are too positive by the electrons that their orbitals miss, as their mean shows. A slab's gap and edges are those of the whole thin slab at its k-points, surface states and underside included, so they aren't the material's own. Those points omit Γ, so they can overstate even the slab's gap, and serve only to compare states. The dipole is the whole cell's, and is positive where its positive end is on top.", "in_order": [{"state": "the surface before the step", "is": "a minimum", "energy_eV": 0.0, "lengths_Å": {"Ge50–Cl74": 3.79, "Ge53–Cl74": 2.18, "Ge50–Ge53": 2.53}, "bonded_neighbours_Å": {"Ge50": "Cl73 2.18, Ge47 2.46, Ge42 2.46, Ge53 2.53", "Ge53": "Cl74 2.18, Ge45 2.46, Ge46 2.46, Ge50 2.53", "Cl74": "Ge53 2.18"}, "loewdin_charges_e": {"Ge50": 0.32, "Ge53": 0.29, "Cl74": -0.25, "mean of all atoms": 0.03}, "gap_eV": {"r²SCAN+rVV10": 0.59, "HSE06-D3(BJ)": 0.95}, "band_edges_from_the_vacuum_eV": {"r²SCAN+rVV10": {"highest_filled": -5.53, "lowest_empty": -4.94}, "HSE06-D3(BJ)": {"highest_filled": -5.68, "lowest_empty": -4.73}}, "dipole_e_Å": -0.51}, {"state": "the path's start", "is": "a minimum", "energy_eV": 0.0, "lengths_Å": {"Ge50–Cl74": 3.78, "Ge53–Cl74": 2.18, "Ge50–Ge53": 2.53}}, {"state": "the saddle", "is": "a saddle", "energy_eV": 1.45, "lengths_Å": {"Ge50–Cl74": 2.31, "Ge53–Cl74": 2.8, "Ge50–Ge53": 2.59}, "angles_deg": {"Ge53–Cl74–Ge50": 60, "Ge53–Ge50–Cl74": 70}, "imaginary_wavenumber_per_cm": 53, "bonded_neighbours_Å": {"Ge50": "Cl74 2.31, Cl73 2.33, Ge47 2.46, Ge42 2.46, Ge53 2.59", "Ge53": "Ge46 2.44, Ge45 2.44, Ge50 2.59", "Cl74": "Ge50 2.31"}, "loewdin_charges_e": {"Ge50": 0.46, "Ge53": 0.17, "Cl74": -0.23, "mean of all atoms": 0.03}, "gap_eV": {"r²SCAN+rVV10": 0.6, "HSE06-D3(BJ)": 0.94}, "dipole_e_Å": -0.46}, {"state": "the path's end", "is": "a minimum", "energy_eV": 0.28, "lengths_Å": {"Ge50–Cl74": 2.18, "Ge53–Cl74": 3.81, "Ge50–Ge53": 2.51}, "bonded_neighbours_Å": {"Ge50": "Cl74 2.18, Ge42 2.45, Ge47 2.45, Ge53 2.51", "Ge53": "Ge46 2.42, Ge45 2.42, Ge50 2.51", "Cl74": "Ge50 2.18"}, "loewdin_charges_e": {"Ge50": 0.33, "Ge53": 0.19, "Cl74": -0.24, "mean of all atoms": 0.03}, "gap_eV": {"r²SCAN+rVV10": 0.47, "HSE06-D3(BJ)": 0.81}, "dipole_e_Å": -0.57, "other_bonds_since_the_reactants": "Ge51–Cl73 formed, and Ge50–Cl73 parted"}]}, "structures": {"about": "Positions in Å of the reacting groups and the atoms that hold them, with the vacuum along +z. The minima and saddles are r²SCAN+rVV10's. The slab is periodic in its plane, so two bonded atoms may be printed a cell apart.", "the path's start": "Ge42 7.13 7.01 13.99; Ge45 9.74 4.22 14.05; Ge46 12.75 7.23 14.05; Ge47 9.96 9.84 13.99; Ge50 9.08 7.89 15.21; Ge53 10.87 6.10 15.16; Cl73 8.55 8.42 17.25; Cl74 11.34 5.63 17.23", "the saddle": "Ge42 7.07 6.96 13.97; Ge45 9.75 4.17 14.09; Ge46 12.80 7.22 14.09; Ge47 10.01 9.90 13.97; Ge50 8.83 8.14 15.23; Ge53 10.63 6.34 14.77; Cl73 7.36 9.61 16.28; Cl74 9.66 7.31 17.21", "the path's end": "Ge42 7.08 7.02 14.00; Ge45 9.73 4.14 14.02; Ge46 12.83 7.24 14.02; Ge47 9.95 9.89 14.00; Ge50 9.05 7.92 15.15; Ge53 10.81 6.16 14.81; Cl73 5.79 11.18 17.19; Cl74 8.76 8.21 17.29"}, "notes_on_the_results": {"doubts": ["By the path's end, Ge51–Cl73 formed, and Ge50–Cl73 parted too. The equation doesn't show that, and the energies include it."]}, "run_times": ["search for the lowest product with the learned potential PET-MAD and D3(BJ), 2 runs (74 atoms): 188 to 194 s each on 16 vCPUs (AMD EPYC, Intel Xeon).", "r²SCAN+rVV10 relaxation, with the learned potential PET-MAD choosing the steps, 8 runs (72 to 74 atoms): 41 to 342 s each on 16 vCPUs (AMD EPYC).", "r²SCAN+rVV10 single point, with a search for lower electronic states, 11 runs (72 to 74 atoms): 116 to 152 s each on 16 vCPUs (AMD EPYC).", "r²SCAN+rVV10 relaxation of a molecule in the DFT code, with the learned potential PET-MAD choosing the steps (2 atoms): 10 s on 8 vCPUs (AMD EPYC).", "r²SCAN+rVV10 single point of a molecule in the DFT code, with a search for lower electronic states (2 atoms): 13 s on 8 vCPUs (AMD EPYC).", "relaxations with the learned potential PET-MAD and D3(BJ) (74 atoms): 123 s on 8 vCPUs (AMD EPYC).", "search for the step's paths with the learned potential PET-MAD and D3(BJ) (74 atoms): 462 s on 16 vCPUs (Intel Xeon).", "starts for a second search with the learned potential PET-MAD and D3(BJ) (74 atoms): 111 s on 8 vCPUs (Intel Xeon).", "searches for saddles and their ends with a learned potential, and not DFT (74 atoms): 18 s on one shared H100.", "single points on a second search's paths with the learned potential PET-MAD and D3(BJ) (74 atoms): 31 s on 4 vCPUs (AMD EPYC).", "r²SCAN+rVV10 search for saddles and their ends in the DFT code, with the learned potential PET-MAD choosing the steps (74 atoms): 440 s on 16 vCPUs (AMD EPYC).", "first guesses at the step's saddles with the learned potential PET-MAD and D3(BJ) (74 atoms): 141 s on 16 vCPUs (Intel Xeon).", "relaxations with a learned potential, and not DFT (74 atoms): 16 s on one shared H100.", "checks of the proposed structures with the learned potential PET-MAD and D3(BJ) (74 atoms): 17 s on 8 vCPUs (AMD EPYC).", "rev-vdW-DF2 single point, with a search for lower electronic states (74 atoms): 85 s on 16 vCPUs (AMD EPYC).", "RPBE single point, with a search for lower electronic states (74 atoms): 73 s on 16 vCPUs (AMD EPYC).", "HSE06-D3(BJ) single point, with a search for lower electronic states (74 atoms): 21 s on one H200.", "rev-vdW-DF2 single points on 2 structures in the DFT code, with a search for lower electronic states (74 atoms): 162 s on 16 vCPUs (AMD EPYC).", "RPBE single points on 2 structures in the DFT code, with a search for lower electronic states (74 atoms): 148 s on 16 vCPUs (AMD EPYC).", "HSE06-D3(BJ) single points on 2 structures in the DFT code, with a search for lower electronic states (74 atoms): 38 s on one H200.", "r²SCAN+rVV10 force constants by finite differences in the DFT code, 3 runs (74 atoms): 997 to 1,211 s each on 16 vCPUs (AMD EPYC 9755, Intel Xeon 6975P-C)."]}